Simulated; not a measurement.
{"formula": "Ti3Mo3Sb2", "space_group": "R32", "property": "optical response and colour of a metal", "method": {"name": "r²SCAN", "program": "dft", "known_error": "In our tests on 21 metals, its reflectance near 633 nm missed the measured one by 4 percentage points in the median, but by 19 to 28 in copper, TiN and AuAl₂, and in an earlier test by 38 in VN."}, "notes": ["The spectrum is that of independent particles, without local fields or spin–orbit coupling. The free electrons' damping isn't calculated, but taken as 0.1 eV. The transitions between bands are smeared by 0.1 eV, and their lifetimes, which would smooth peaks and dips, are left out.", "A reflectance is a flat surface's at normal incidence, and the colour is that of its mirror reflection in daylight. They and ε are means over polarisations. The film is free-standing and has that mean ε, and the sunlight is AM1.5G. The sphere is far smaller than the wavelength, and a value for a range is a mean over photon energy.", "The lowest plasmon is taken as the first energy at which ε₁ rises through zero with an ε₂ under 2, or under 5 if that zero is sharp. The strongest peak of energy loss can lie far higher. Over 8 eV ε₁ often grazes zero, so the plasmon can be many eV wide, and another zero could have counted. Its energy hasn't been tested against measurement."], "structure": {"cell": {"a": 7.227, "c": 8.84}, "sites": [["Ti", "9d", 0.7428, 0, 0], ["Mo", "9e", 0.2463, 0, 0.5], ["Sb", "6c", 0, 0, 0.2418]], "relaxed_in": "r²SCAN", "starting_structure": "a guess, made by putting other elements into another crystal's structure, and relaxing or resizing it with learned potentials"}, "values": {"unscreened_plasma_energy_of_free_electrons_eV": 1.54, "least_unscreened_plasma_energy_over_polarisations_eV": 1.48, "polarisation_of_plasmon_and_onset": "along c", "lowest_plasmon_eV": 20.3, "interband_onset_eV": null, "reflectance_percent": {"450 nm": 60, "550 nm": 59, "633 nm": 59, "650 nm": 58}, "permittivity_at_633_nm": {"ε1": 6.3, "ε2": 33}, "interband_ε2": {"0.5 eV": 59, "0.75 eV": 52, "1 eV": 46, "1.25 eV": 41, "1.5 eV": 37, "2 eV": 33, "3 eV": 20, "5 eV": 8.4}, "colour_CIELAB": {"L*": 81, "a*": -1, "b*": 0, "C*": 1}, "sunlight_absorbed_by_an_opaque_piece_percent": 40, "daylight_through_a_10_nm_film_percent": 13, "width_of_hyperbolic_range_eV": 0.0, "absorption_of_a_small_sphere_in_water_um2_per_um3": {"400 to 700 nm": 9.7, "700 to 1350 nm": 3.2}, "mean_interband_ε2_from_800_to_2500_nm": 46}, "ground_state": {"method": "r²SCAN", "program": "dft", "energy_above_hull_meV_per_atom": 7, "magnetic_order": "none"}, "notes_on_the_results": {"notes": ["The free electrons' plasma energy is 1.54 eV (1.5 across c and 1.7 along c). The plasmon is given for light polarised along c, where the crystal conducts best. With the transitions between bands, the lowest plasmon lies at 20.30 eV, where that polarisation's ε₁ rises through zero and ε₂, with the free electrons' part, is 0.35.", "For light polarised along c, the ε₂ of the transitions between bands is already over 1 at 0.3 eV, the lowest energy that is looked at, so no onset is given. A clear window, in which it stays under 1 just above the plasmon, is looked for only where the plasmon lies under 5 eV.", "At 633 nm, depending on the polarisation, it reflects 60% across c and 55% along c, a contrast of 6 points by the unrounded values.", "The absorption of a small sphere of it in water has no strong, clear peak between 0.5 and 5 eV, but rises to 59 μm² per μm³ by 5 eV. The sphere's plasmon needs ε₁ near −3.5 and a small ε₂.", "From 2.30 eV to 2.52 eV, ε₁ is negative for one polarisation and positive for another. But to count as hyperbolic it has to be larger in size than ε₂ in both, and no such range is 0.05 eV wide. Within that stretch it comes nearest at 2.43 eV, where ε is −1.6 + 29i across c and 1.7 + 30i along c."]}, "run_times": {"this_property": ["r²SCAN single point with independent-particle optics (8 atoms, 500 k-points, 126 bands, k·p interpolation between the k-points): 52 s on 4 vCPUs (AMD EPYC)."]}}